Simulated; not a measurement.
{"material": "amorphous SiO₂/largely crystalline HfO₂ with an oxide layer of 75% Nb and 25% Y", "family": "dipole layers between amorphous silica and largely crystalline hafnia", "design": {"dopant": "Y", "codopant": "Nb", "share": 75}, "added_cations_1e14_per_cm2": {"Nb": 5.44, "Y": 1.81}, "method": "Learned potentials made this structure. NEP89 quenched the two films, and PET-MAD relaxed them, and then, with every mass set to 25 u, melted the middle of the stack at 5000 K, held it at 3200 K for 4.5 ps, cooled it to 1400 K in 9 ps and then to 100 K, and relaxed it. r²SCAN at 500 eV (PAW, Γ point, dipole correction) then relaxed it for up to 12 steps, towards 0.12 eV/Å. Atoms tagged 0 stayed where the potentials put them, and those tagged 2 moved as one body. The undoped stacks' and crystalline oxides' values were calculated beforehand in the DFT code, with the same PAW files. A threshold shift is the vacuum step of a blank, which is the same stack with a layer of HfO₂, less this stack's.", "check_against_measurements": "This method missed its check: for six elements, differences between mean shifts were 0.32 V off, where 0.25 was allowed and predicting no change gives 0.44. That supports a large change's direction, and not its size. The other quantities are unchecked. No measured shift was compared for Nb. Measured with Y alone, in other stacks: −0.14 V for 0.1 nm of its oxide, and −0.22 V for 0.7 nm (Zheng et al., IEEE Transactions on Electron Devices, 2022).", "limits": "There is no silicon channel, gate metal or fixed charge, and the layer was put at the interface by hand. The potentials have no explicit long-range electrostatics. PET-MAD's energies favour large dipoles more than r²SCAN's do, so it probably exaggerates differences between layers. The slab's free faces can set its gap. The melt's height is fixed by an assumed volume for each oxide, which the added thickness mostly repeats.", "note": "This is one small glass. Its step scatters from glass to glass by 0.6 to 1.2 V, depending on the layer, so only the mean of many is a prediction. A state's shares are as the DFT code divides it among the atoms, and another division would give other shares.", "zero_of_the_shifts": "The blank only adds HfO₂ to HfO₂, which should shift nothing, yet its vacuum step lies 0.26 ± 0.05 V from that of the stack with no layer, for an unknown cause. So the zero of these shifts is unsure by about that much, and those from the blank were mostly more negative than the measured ones. This layer's mean shift is negative from the blank and positive from the stack with no layer, so the calculation doesn't show which way it moves a threshold.", "threshold_shift_of_all_cells_V": {"mean": -0.268, "standard_error": 0.062, "cells": 126, "mean_from_the_stack_with_no_layer": 0.007}, "r2SCAN": {"vacuum_step_hafnia_less_silica_eV": -1.568, "slab_gap_eV": 3.501, "highest_filled_state_shares": {"O": 0.95, "Si": 0.0, "Hf": 0.02, "Nb": 0.03, "Y": 0.0}, "lowest_empty_state_shares": {"O": 0.3, "Si": 0.0, "Hf": 0.04, "Nb": 0.65, "Y": 0.01}, "threshold_shift_V": 0.024, "largest_force_left_eV_per_angstrom": 0.646, "dopants": {"Nb": {"effective_coordination_number": 4.73, "oxygen_bond_angstrom": 1.922, "share_of_its_oxygens_on_Si": 0.08, "share_of_its_oxygens_on_Hf": 0.69}, "Y": {"effective_coordination_number": 6.65, "oxygen_bond_angstrom": 2.305, "share_of_its_oxygens_on_Si": 0.25, "share_of_its_oxygens_on_Hf": 0.5}}, "Si_O_Si_bridges": 44, "oxygens_on_one_Si": 8, "O_O_bonds": 0}, "structure_from_the_learned_potentials": {"cell_angstrom": [10.5, 10.5, 30.0], "elements": "O Si Si Si O O O Si O O O O O O O Si O O Si Si O O Si O O Si O O Si O Si O Si O Si O O O Si O O O O O Si Si O O O Si O O O O Si O O Si O O O O O Si O Si O Si Si Si O O O O O Hf O Hf O O Hf Hf Hf Hf Hf O O O Hf O O O O Hf O Hf O O O O O O O O O O O O O Hf O Hf Hf O Hf Hf O O O O Hf Hf O O O Hf O O Hf O Hf Hf Hf O O O Hf O O O O Hf O O O O Nb Nb O Nb O O O O O Y O O O O O Nb O O O O O Nb Nb Y", "tags": "11101010011010101100010010001110100001111110111101101010100001010011101011112111111121212122222122121222122212212221111121112221112222112212212111111111111111111111111111", "positions_angstrom": [[1.828, 9.742, 12.128], [6.114, 9.966, 10.293], [2.487, 6.621, 13.609], [6.634, 8.382, 7.633], [5.651, 2.702, 13.247], [3.826, 2.789, 8.948], [7.388, 10.454, 11.165], [9.465, 2.589, 8.4], [0.504, 2.255, 7.937], [1.289, 6.684, 17.268], [1.416, 8.253, 10.038], [0.215, 10.23, 7.894], [5.056, 8.988, 11.064], [9.564, 5.928, 6.213], [5.315, 0.844, 9.946], [0.152, 10.073, 6.259], [0.058, 3.729, 11.747], [6.916, 4.949, 11.813], [8.408, 1.641, 5.964], [4.251, 2.934, 7.408], [5.741, 6.997, 7.635], [4.849, 1.205, 17.027], [5.97, 5.375, 7.556], [7.142, 5.053, 6.492], [5.1, 6.351, 10.808], [5.689, 0.572, 6.226], [8.088, 7.968, 7.09], [10.138, 7.206, 8.524], [9.387, 2.592, 11.614], [1.701, 5.563, 12.657], [5.923, 4.959, 10.543], [8.391, 1.663, 7.599], [4.48, 2.195, 10.318], [6.766, 9.087, 9.075], [2.854, 0.858, 6.272], [1.548, 0.157, 5.599], [4.211, 0.313, 5.556], [1.227, 0.571, 10.078], [0.484, 6.932, 9.854], [6.832, 4.719, 14.345], [5.249, 3.524, 10.794], [8.438, 9.341, 13.214], [1.354, 5.508, 9.974], [4.683, 4.481, 7.109], [0.967, 9.62, 10.812], [5.032, 7.587, 11.892], [3.674, 7.42, 12.794], [9.164, 2.442, 9.996], [3.076, 2.492, 6.346], [6.849, 3.812, 12.998], [10.118, 6.473, 11.216], [6.43, 4.784, 8.991], [6.274, 7.724, 12.929], [9.149, 4.119, 8.004], [7.264, 8.488, 13.97], [2.651, 0.53, 7.882], [1.488, 7.795, 14.166], [9.586, 7.378, 6.99], [9.504, 0.503, 5.565], [8.792, 3.213, 5.565], [6.974, 1.133, 5.375], [3.63, 1.885, 11.683], [6.045, 9.573, 6.72], [4.148, 2.027, 13.246], [5.433, 1.809, 7.262], [8.686, 4.574, 6.51], [9.633, 1.082, 12.168], [8.81, 10.197, 11.895], [0.667, 5.205, 11.469], [1.196, 0.878, 8.516], [8.181, 2.995, 12.611], [10.424, 8.464, 6.093], [8.757, 10.348, 20.404], [1.322, 10.426, 20.444], [1.464, 5.194, 20.288], [5.145, 6.666, 19.039], [10.3, 1.278, 22.81], [3.314, 4.12, 20.423], [5.03, 2.699, 20.934], [8.531, 2.646, 20.935], [2.274, 9.816, 14.014], [10.259, 3.896, 20.413], [10.343, 9.061, 20.595], [6.771, 9.306, 20.524], [6.8, 5.057, 24.198], [8.531, 7.858, 20.975], [5.052, 9.009, 24.563], [7.036, 7.941, 19.025], [5.052, 7.641, 23.092], [1.538, 2.7, 20.918], [3.296, 3.807, 22.612], [6.8, 6.525, 22.804], [10.304, 3.806, 22.615], [10.3, 5.056, 24.201], [3.298, 1.278, 22.807], [5.017, 1.381, 19.214], [5.047, 3.76, 24.563], [1.553, 9.006, 24.564], [8.766, 6.944, 17.421], [10.299, 6.526, 22.808], [3.302, 7.948, 18.942], [1.552, 3.759, 24.575], [1.549, 0.949, 24.625], [8.55, 0.952, 24.624], [3.321, 2.742, 18.976], [8.546, 6.204, 24.622], [6.807, 3.805, 22.615], [5.051, 0.95, 24.617], [5.046, 5.232, 20.596], [5.051, 2.391, 23.091], [6.808, 9.054, 22.609], [1.708, 1.467, 19.168], [1.549, 7.641, 23.09], [1.549, 6.202, 24.622], [8.551, 7.643, 23.09], [8.334, 1.389, 19.145], [6.914, 5.469, 19.029], [5.094, 7.927, 20.813], [9.71, 9.236, 15.929], [1.684, 7.922, 20.966], [10.3, 10.303, 24.195], [3.321, 9.315, 20.485], [10.15, 5.028, 15.41], [7.977, 4.119, 16.89], [3.302, 6.526, 22.808], [6.802, 10.306, 24.194], [10.302, 9.055, 22.608], [6.671, 0.16, 19.022], [6.793, 4.046, 20.512], [3.036, 5.762, 14.864], [1.549, 2.394, 23.099], [8.552, 2.395, 23.097], [3.299, 10.302, 24.194], [8.555, 3.76, 24.574], [10.4, 7.544, 19.286], [8.657, 5.191, 20.756], [3.299, 5.055, 24.199], [6.804, 1.277, 22.804], [5.032, 10.458, 20.824], [5.052, 6.203, 24.625], [8.554, 9.009, 24.565], [3.106, 4.045, 15.78], [3.299, 9.054, 22.607], [3.187, 9.353, 15.763], [4.037, 0.527, 13.924], [1.068, 0.447, 17.537], [10.078, 3.938, 16.823], [8.577, 6.555, 19.264], [9.699, 2.301, 15.968], [10.297, 0.489, 16.244], [5.402, 9.065, 17.327], [0.897, 0.47, 14.666], [3.332, 0.217, 19.028], [7.954, 7.463, 14.999], [1.499, 3.6, 16.889], [7.598, 8.792, 16.949], [9.871, 4.907, 18.599], [6.747, 2.686, 19.011], [4.989, 3.926, 16.413], [3.412, 5.488, 18.74], [8.68, 0.369, 17.456], [6.52, 4.961, 16.208], [5.774, 6.483, 16.996], [10.243, 2.36, 18.954], [3.185, 2.945, 14.183], [9.861, 9.376, 10.981], [6.464, 9.568, 14.955], [4.824, 10.159, 16.031], [1.808, 6.714, 18.983], [10.248, 7.19, 15.629]]}, "structure_after_r2SCAN": {"cell_angstrom": [10.5, 10.5, 30.0], "elements": "O Si Si Si O O O Si O O O O O O O Si O O Si Si O O Si O O Si O O Si O Si O Si O Si O O O Si O O O O O Si Si O O O Si O O O O Si O O Si O O O O O Si O Si O Si Si Si O O O O O Hf O Hf O O Hf Hf Hf Hf Hf O O O Hf O O O O Hf O Hf O O O O O O O O O O O O O Hf O Hf Hf O Hf Hf O O O O Hf Hf O O O Hf O O Hf O Hf Hf Hf O O O Hf O O O O Hf O O O O Nb Nb O Nb O O O O O Y O O O O O Nb O O O O O Nb Nb Y", "tags": "11101010011010101100010010001110100001111110111101101010100001010011101011112111111121212122222122121222122212212221111121112221112222112212212111111111111111111111111111", "positions_angstrom": [[2.37, 9.548, 11.813], [6.355, 10.136, 10.266], [3.033, 6.416, 13.414], [6.634, 8.382, 7.633], [6.169, 2.498, 13.027], [3.826, 2.789, 8.948], [7.765, 10.519, 10.971], [9.465, 2.589, 8.4], [0.504, 2.255, 7.937], [1.833, 6.424, 16.805], [1.618, 8.282, 9.725], [0.215, 10.23, 7.894], [5.339, 9.224, 11.182], [9.564, 5.928, 6.213], [5.607, 1.064, 9.967], [0.152, 10.073, 6.259], [0.584, 3.69, 11.459], [7.009, 4.805, 11.721], [8.408, 1.641, 5.964], [4.251, 2.934, 7.408], [5.741, 6.997, 7.635], [5.433, 1.004, 16.687], [5.97, 5.375, 7.556], [7.142, 5.053, 6.492], [5.398, 6.538, 10.692], [5.689, 0.572, 6.226], [8.088, 7.968, 7.09], [10.138, 7.206, 8.524], [9.805, 2.666, 11.526], [2.368, 5.451, 12.299], [5.961, 5.002, 10.532], [8.391, 1.663, 7.599], [4.558, 2.298, 10.349], [6.766, 9.087, 9.075], [2.854, 0.858, 6.272], [1.548, 0.157, 5.599], [4.211, 0.313, 5.556], [1.336, 0.586, 10.067], [0.724, 6.929, 9.679], [7.275, 4.565, 14.341], [4.965, 3.798, 10.831], [8.724, 9.572, 13.154], [1.667, 5.548, 9.659], [4.683, 4.481, 7.109], [1.275, 9.561, 10.681], [5.435, 7.723, 11.79], [4.149, 7.494, 12.778], [9.254, 2.478, 9.993], [3.076, 2.492, 6.346], [7.253, 3.739, 12.947], [10.614, 6.432, 11.161], [6.43, 4.784, 8.991], [6.781, 7.713, 12.656], [9.149, 4.119, 8.004], [7.716, 8.45, 13.728], [2.651, 0.53, 7.882], [1.954, 7.528, 13.899], [9.586, 7.378, 6.99], [9.504, 0.503, 5.565], [8.792, 3.213, 5.565], [6.974, 1.133, 5.375], [3.904, 1.804, 11.78], [6.045, 9.573, 6.72], [4.633, 1.894, 13.264], [5.433, 1.809, 7.262], [8.686, 4.574, 6.51], [9.977, 1.15, 12.07], [9.151, 10.29, 11.784], [1.202, 5.169, 11.211], [1.196, 0.878, 8.516], [8.736, 3.238, 12.571], [10.424, 8.464, 6.093], [9.39, 10.183, 19.822], [1.906, 10.274, 19.965], [2.112, 5.023, 19.866], [5.675, 6.599, 18.488], [10.893, 1.136, 22.342], [3.937, 3.964, 19.95], [5.617, 2.566, 20.504], [9.116, 2.489, 20.452], [2.883, 9.481, 13.685], [10.844, 3.685, 19.972], [10.929, 8.916, 20.117], [7.369, 9.125, 20.062], [7.393, 4.915, 23.73], [9.16, 7.696, 20.534], [5.644, 8.867, 24.095], [7.669, 7.675, 18.644], [5.645, 7.499, 22.624], [2.128, 2.536, 20.436], [3.889, 3.665, 22.144], [7.393, 6.383, 22.336], [10.896, 3.664, 22.148], [10.893, 4.914, 23.733], [3.891, 1.135, 22.339], [5.621, 1.175, 18.808], [5.64, 3.618, 24.095], [2.146, 8.864, 24.096], [9.133, 6.466, 16.912], [10.892, 6.383, 22.34], [3.796, 7.703, 18.528], [2.145, 3.617, 24.107], [2.142, 0.806, 24.157], [9.143, 0.81, 24.156], [3.98, 2.562, 18.535], [9.139, 6.062, 24.154], [7.4, 3.662, 22.147], [5.644, 0.808, 24.149], [5.611, 5.116, 20.062], [5.644, 2.249, 22.624], [7.4, 8.912, 22.141], [2.314, 1.335, 18.672], [2.142, 7.498, 22.622], [2.142, 6.06, 24.154], [9.144, 7.501, 22.622], [8.909, 1.248, 18.585], [7.47, 5.175, 18.432], [5.674, 7.795, 20.329], [10.344, 8.839, 16.107], [2.215, 7.75, 20.494], [10.893, 10.161, 23.728], [3.884, 9.138, 20.018], [10.894, 4.761, 15.01], [8.792, 3.678, 16.617], [3.895, 6.384, 22.34], [7.395, 10.164, 23.726], [10.895, 8.913, 22.14], [7.292, -0.053, 18.563], [7.331, 3.87, 20.035], [3.659, 5.583, 14.633], [2.142, 2.251, 22.631], [9.145, 2.253, 22.629], [3.892, 10.16, 23.726], [9.148, 3.618, 24.106], [10.916, 7.414, 18.741], [9.169, 5.026, 20.295], [3.892, 4.913, 23.731], [7.397, 1.135, 22.337], [5.622, 10.291, 20.38], [5.645, 6.06, 24.157], [9.146, 8.867, 24.098], [3.816, 4.065, 15.902], [3.892, 8.912, 22.139], [3.599, 9.094, 15.56], [4.537, 0.34, 13.816], [1.636, 0.238, 17.128], [10.749, 3.637, 16.394], [9.212, 6.3, 18.828], [10.595, 2.052, 15.466], [10.863, 0.156, 15.858], [5.811, 8.801, 17.274], [1.267, -0.107, 14.217], [3.903, 0.035, 18.584], [8.592, 7.437, 14.593], [2.167, 3.36, 16.792], [8.113, 8.556, 16.623], [10.575, 4.804, 18.257], [7.29, 2.474, 18.592], [5.769, 3.831, 16.458], [3.981, 5.261, 18.105], [9.095, 0.375, 16.794], [7.298, 4.814, 16.247], [6.362, 6.458, 16.555], [10.817, 2.201, 18.491], [3.922, 2.813, 14.386], [10.201, 9.318, 11.037], [6.815, 9.278, 14.834], [5.236, 9.857, 15.907], [2.3, 6.483, 18.516], [10.702, 6.93, 15.194]]}, "run_times": ["melt and quench of 2 cells with the learned potential PET-MAD, 64 runs (170 atoms): 3,307 to 7,091 s each on 4 vCPUs (AMD EPYC, Intel Xeon).", "r²SCAN relaxation, 127 runs (170 atoms): 112 to 1,051 s each on 16 vCPUs (AMD EPYC, Intel Xeon).", "HSE06 single point, 4 runs (170 atoms): 429 to 949 s each on 16 vCPUs (AMD EPYC, Intel Xeon)."]}